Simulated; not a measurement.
{"formula": "TmP5", "space_group": "P2_1/m", "property": "band gap", "method": {"name": "HSE06, without phonons or spin–orbit coupling", "program": "our DFT code", "known_error": "In our tests on six semiconductors with 4f electrons in the core, HSE06's gap was narrower than the measured one, mostly an edge of absorption, by 0.35 eV on average and by up to 0.6."}, "notes": ["HSE06's band edges were sought on its k-mesh, at points where the ground state's bands lie at or near their edges, and where its own levels pointed to a narrower gap. So a place that symmetry doesn't fix is usually taken from those bands, and is only rough.", "Real 4f levels can lie within the gap, and absorb light below it.", "Coordinates of k are in the reciprocal axes of the conventional cell.", "The remaining notes are on the crystal's structure and ground state.", "Tm is calculated as trivalent, with its 4f electrons held in the core, so their moment and levels are left out. Its PAW file is pslibrary's, regenerated with an added f projector that was set by agreement with VASP."], "structure": {"cell": {"a": 4.926, "b": 9.335, "c": 5.314, "beta": 102.45}, "sites": [["Tm", "2e", 0.0014, 0.25, 0.3474], ["P", "2e", 0.275, 0.25, 0.8916], ["P", "4f", 0.285, 0.5286, 0.4041], ["P", "4f", 0.3841, 0.5929, 0.0437]], "relaxed_in": "r²SCAN", "starting_structure": "a calculated one from the Materials Project"}, "values": {"band_gap_eV": 0.69, "gap_type": "indirect", "valence_top_at": "zone-boundary point k = (0.5, 0, 0)", "conduction_bottom_at": "near k = (0, 0.1, 0.5)", "least_direct_gap_eV": 1.31, "least_direct_gap_at": "near k = (0, 0.17, 0.5)"}, "ground_state": {"method": "r²SCAN", "program": "our DFT code", "energy_above_hull_meV_per_atom": 0, "band_gap_eV": 0.33, "magnetic_order_without_4f_moments": "none"}, "run_times": {"this_property": ["Our DFT code, HSE06 single point with band energies (12 atoms, 72 k-points, bands at 5 k-points): 3.1 min on 16 vCPUs (AMD EPYC)."]}}